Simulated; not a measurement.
{"formula": "TaRuAs", "space_group": "F-43m", "property": "point defect", "of": {"defect": "Ta vacancy"}, "method": {"name": "r²SCAN supercell at one k-point, searched from several starting structures in PBEsol, corrected for its size, and set against HSE06's band edges", "program": "VASP 6.6.1, with our DFT code for the band edges and the permittivity, and pydefect 0.10.1 for the correction"}, "caution": "Some of these results are doubtful; see the notes after them.", "values": {"host_band_gap_eV": 1.33, "stable_charges": null, "transition_levels": [{"charges": "+1/0", "above_valence_band_eV": 0.87, "below_conduction_band_eV": 0.46}, {"charges": "0/-1", "above_valence_band_eV": 0.92, "below_conduction_band_eV": 0.4}, {"charges": "-1/-2", "above_valence_band_eV": 0.95, "below_conduction_band_eV": 0.38}, {"charges": "-2/-3", "above_valence_band_eV": 1.08, "below_conduction_band_eV": 0.25}], "formation_energy_with_fermi_level_at_valence_band_top_eV": {"+3": 1.92, "+2": 1.43, "+1": 1.07, "0": 1.94, "-1": 2.86, "-2": 3.81, "-3": 4.89}, "formation_energy_with_fermi_level_in_mid_gap_eV": 1.74, "growth_for_these_energies": {"favours_the_defect": "most", "chemical_potentials_from_elements_at_0_K_eV": {"Ta": -0.81}, "in_equilibrium_with": ["solid RuAs₂ from the Materials Project", "solid Ta₃Ru₅ (structure by analogy)"]}, "opposite_growth": {"chemical_potentials_from_elements_at_0_K_eV": {"Ta": -0.58}, "in_equilibrium_with": ["solid TaAs from the Materials Project", "solid Ta₃Ru₅ (structure by analogy)"], "adds_to_formation_energy_eV": 0.24}, "unpaired_electrons": {"+1": 0, "0": 1, "-1": 2, "-2": 3, "-3": 2}, "capture_of_a_carrier": {"charge_before": 0, "captures": "hole", "zero_phonon_line_eV": 0.87, "relaxation_energy_eV": 0.18, "mean_phonon_energy_meV": 23, "huang_rhys_factor": 7.8, "classical_barrier_to_nonradiative_capture_eV": 0.66, "emission_peak_if_radiative_eV": 0.69, "emission_width_at_300_K_eV": 0.23}}, "structure": {"cell": {"a": 5.934}, "sites": [["Ta", "4a", 0, 0, 0], ["Ru", "4c", 0.25, 0.25, 0.25], ["As", "4b", 0.5, 0.5, 0.5]], "relaxed_in": "r²SCAN", "starting_structure": "a calculated one from the Alexandria database"}, "ground_state": {"method": "r²SCAN", "program": "our DFT code", "energy_above_hull_meV_per_atom": 0, "magnetic_order": "none"}, "notes_on_the_results": {"notes": ["Charges from +3 to −3 were calculated, in a supercell of 48 atoms whose images lie 10.3 Å apart. There, at one mean-value k-point, away from Γ, VASP relaxed 19 defect structures with PBEsol, and then, with r²SCAN, the best at each charge that the defect held. A relaxation stops, often at its first step in the second functional, once it is predicted to gain under 4 meV more in the first or 8 meV in the second, and that gain is counted. One that runs out of steps may have up to 50 meV left. The size correction (after Kumagai and Oba) uses a static permittivity of 29.", "Aligned by the mean electrostatic potential, HSE06's valence-band top lies 0.28 eV below r²SCAN's, and its conduction-band bottom 0.18 eV above r²SCAN's, whose gap is 0.87 eV with the supercell's settings. These values leave out spin–orbit coupling, which narrows the ground state's gap by 0.02 eV. Unless it is said below, a deep level stays put while those edges move, so its depth changes by that edge's shift.", "At a charge of +1, its 4 nearest Ru (at first 2.57 Å away) move about 0.15 Å inwards, and its 6 nearest As (at first 2.97 Å away) move about 0.05 Å outwards. At a charge of 0, with one unpaired electron and 45% of the atoms' spin on one Ru, its 4 nearest Ru (at first 2.57 Å away) move about 0.1 Å inwards, and its 6 nearest As (at first 2.97 Å away) move about 0.05 Å outwards. At a charge of −1, with two unpaired electrons and 66% of the atoms' spin on three Ru, its 4 nearest Ru (at first 2.57 Å away) move about 0.05 Å inwards, and its 6 nearest As (at first 2.97 Å away) move by under 0.05 Å on average. At a charge of −2, with three unpaired electrons and 66% of the atoms' spin on four Ru, its 4 nearest Ru (at first 2.57 Å away) move by under 0.05 Å on average, and its 6 nearest As (at first 2.97 Å away) move by under 0.05 Å on average. At a charge of −3, with two unpaired electrons and 61% of the atoms' spin on three Ru, its 4 nearest Ru (at first 2.57 Å away) move about 0.1 Å outwards, and its 6 nearest As (at first 2.97 Å away) move about 0.05 Å inwards.", "At a charge of 0 the defect can capture a hole from the valence-band top, which frees 0.87 eV. The atoms then move, by 1.9 amu^½ Å in mass-weighted distance, and give 0.18 eV to phonons, so the emission peaks at 0.69 eV. Of that relaxation, 0.05 eV is the correction for the cell's size, mostly for the ions' polarisation beyond it. The motion and its forces are only those within the cell. By the forces that set off that motion, the phonons' mean energy is 23 meV, and so the Huang–Rhys factor is 7.8. That makes the band 0.15 eV wide at half its height in the cold, and 0.23 eV at 300 K. The two states' parabolas cross 0.66 eV up, which is the classical barrier to capture without light. Any error in HSE06's gap passes into these energies. Stiff modes rule the phonons' mean energy, so the Huang–Rhys factor is a lower bound. In our tests in GaN, this method's emission peaks were 0.15 to 0.9 eV too low.", "That near the conduction-band bottom, and at so high a charge, (−2/−3) may not lie in the gap at all, given the error of the correction for the cell's size.", "A separate search, for the crystal's doping limits, found this defect lower, with a formation energy at the valence-band top of 5.95 eV at a charge of −4 and 7.06 eV at −5. So which charges are stable isn't settled, nor is any level or energy that this undercuts.", "These numbers aren't settled, and are only for information. The charges that came out stable are +1, 0, −1, −2 and −3.", "At a charge of +3 and +2, where it isn't stable, the last carriers may be the band's own, which only so small a cell holds near the defect. The charges 0, −1 and −2 are stable by 0.07 eV at most, which is within this method's error, so they may not all be stable. Each charge's spin was chosen at a k-point that splits degenerate levels, and in PBEsol unless another came close there, so a higher one may be the true one.", "The remaining notes are on the crystal's structure and ground state.", "At its size, the gap in r²SCAN is typically 20 to 40% too narrow, by our tests, and can be under half the real one."], "on_the_method": {"known_error": "This sort of defect wasn't checked systematically, but donors' levels deeper than 0.1 eV were 0.4 eV from measured ones on average, and anion vacancies' 0.6 eV; formation energies were 0.5 eV off for Schottky and Frenkel pairs, nearly all in halides, and a like calculation of neutral oxygen vacancies was 0.8 eV off."}}, "run_times": {"this_property": ["Our DFT code, r²SCAN single point (3 atoms, 6×6×6 k-mesh): 5 s on 4 vCPUs (Intel Xeon).", "Our DFT code, HSE06 single point with band energies (3 atoms, 7×7×7 k-mesh, bands at 4 k-points): 38 s on 16 vCPUs (AMD EPYC).", "Our DFT code, r²SCAN single point with band energies (3 atoms, 7×7×7 k-mesh, bands at 4 k-points): 4 s on 4 vCPUs (AMD EPYC).", "Our DFT code, r²SCAN DFPT Γ-point phonons, permittivity and Born charges with their ground state (3 atoms, 432 k-points, further k-points of its own for the field's response): 23 s on 4 vCPUs (AMD EPYC).", "pydefect, finite-size charge corrections, 26 runs: 2 to 3 s each on 4 vCPUs (AMD EPYC), summing to 71 s.", "Its runs, timed or not, include those on the perfect crystal, and any on an element, but not those behind its hull of competing phases."]}}